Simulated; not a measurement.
{"material": "amorphous Ta₂Ti₂O₉ on monolayer MoS₂", "family": "amorphous insulators on monolayer channels", "design": {"channel": "MoS2", "host": "Ta", "guest": "Ti", "share": 0.5, "nitrogen": 0}, "what": "one periodic stack of amorphous Ta₂Ti₂O₉ and monolayer MoS₂, with two interfaces", "formula": "Mo12Ta18Ti18H8O85S24", "method": "A stack is periodic, with one perfect trigonal prismatic sheet of 12 formula units between the two faces of a film of the insulator. The film was melted and quenched alone by the learned potential PET-MAD, with every mass set to 25 u, and four hydrogens on each face, which extra anions balance (two H₂O in an oxide). Restraints kept it within 21 Å, the anions apart, and each hydrogen on an anion near its face. That potential, with D3's dispersion, laid the sheet on the film and set the stack's height. Then r²SCAN+rVV10 relaxed its atoms for up to about eight steps at Γ, and r²SCAN at one other k-point lined up the sheet and the film's middle by the potentials at their atoms. The insulator's edges are medians over 6 cells of the glass alone, which PET-MAD quenched and r²SCAN relaxed. They are from PBE0 with 1/ε∞ of exact exchange, in one snapshot of PET-MAD's zero-point and 300 K vibrations. The sheet is cut from the 2H crystal, as r²SCAN+rVV10 relaxes that. Its edges are the free sheet's in HSE06, each moved as spin–orbit coupling moves r²SCAN's. The code is our DFT code, but for the crystal, the spin–orbit shifts and the glass's ε∞, which are VASP's.", "check_against_measurements": {"summary": "This method failed its check, against 20 barriers for holes by photoemission on MoS₂ and WS₂ of one or more layers. A change of insulator was 1.31 eV off (root mean square), where 0.5 was allowed and predicting no change gives 1.28. The values were 1.0 eV off, and the worst, one each of TiO₂ and ZnO, 2.5 eV. Three changes of channel on silica were 0.95 eV off, against 0.57. Six conduction edges by internal photoemission were from 0.4 eV too low to 1.4 eV too high. These figures are from before hydrogen was tethered to the anions in the melt. The channel's gap, which the barrier for electrons subtracts, is unchecked, as are the density, the permittivity and the bonds.", "properties": {}}, "caveats": ["The barriers rest on the dipoles of the film's faces, which the potential and the assumed amount of hydrogen set, and the standard errors leave that out. The potential feels no long-range field, and nothing keeps a film unpolarised. So a stack's barriers are for the film's middle, between faces whose own can differ by 2 eV. An insulator that is grown on a sheet may meet it quite differently, and its screening of the sheet's gap isn't included.", "A stack has a gap if r²SCAN gives it over 0.3 eV at its one k-point. The others are averaged in, and the mean is unsound if they are the majority.", "By our own rule, a cell is partly crystallised if its cations' strongest Bragg peak is over half a perfect crystal's. Glassy ones have 0.15 to 0.4 of it, and some lie between.", "The hybrid's gaps of these glasses can miss those of real films by about 2 eV either way. Silica's is 9.9 eV against a measured 8.9 (Afanas'ev and Stesmans, 2000).", "The quick quench leaves defects in some films, such as molecules of water, or silicon with under four anions."], "against_photoemission": "This very pair wasn't compared. In the check's TiO₂ on monolayer MoS₂, the barrier for holes is within 0.1 eV of one group's measured value. In the check's TiO₂ on multilayer MoS₂, the barrier for holes is 2.49 eV above one group's measured value. Those two groups' measurements conflict by about 2.5 eV, once the calculated change with thickness is allowed for. This design may miss by another amount.", "this_stack": {"electron_barrier_ev": 0.587, "hole_barrier_ev": 2.475, "r2scan_gap_at_one_k_point_ev": 1.386}, "mean_of_all_stacks": {"electron_barrier_ev": 0.649, "hole_barrier_ev": 2.414, "percent_with_a_gap": 100.0}, "partly_crystallised": false, "strongest_bragg_peak_of_the_cations": 0.254, "closest_pair_across_without_hydrogen": {"atoms": "S–O", "angstrom": 2.95}, "hydrogens_on_no_anion": 0, "oxygens_with_two_or_more_hydrogens": 1, "quench_ps": 14.4, "structure_from_learned_potential": {"lattice_angstrom": [[11.0, 0.0, 0.0], [-5.5, 9.526, 0.0], [0.0, 0.0, 26.843]], "sites_fractional": [["Mo", 0.1539, 0.6688, 0.0578], ["S", 0.8192, 0.3359, 0.0001], ["S", 0.8202, 0.3355, 0.1157], ["Mo", 0.3203, 0.0024, 0.0574], ["S", 0.9875, 0.6687, 0.0], ["S", 0.9873, 0.6698, 0.1155], ["Mo", 0.1525, 0.1684, 0.0574], ["S", 0.8199, 0.8361, 0.9995], ["S", 0.8203, 0.8362, 0.1155], ["Mo", 0.3201, 0.5032, 0.0572], ["S", 0.9863, 0.1683, 0.9996], ["S", 0.9868, 0.169, 0.1155], ["Mo", 0.4877, 0.8365, 0.0576], ["S", 0.1529, 0.5022, 0.9996], ["S", 0.153, 0.5018, 0.1153], ["Mo", 0.4864, 0.3351, 0.058], ["S", 0.1531, 0.0021, 0.9994], ["S", 0.1519, 0.0008, 0.1146], ["Mo", 0.6539, 0.6699, 0.0577], ["S", 0.3203, 0.3356, 0.9997], ["S", 0.3193, 0.3371, 0.1148], ["Mo", 0.8204, 0.0024, 0.0577], ["S", 0.4876, 0.67, 0.9996], ["S", 0.4871, 0.6698, 0.1154], ["Mo", 0.6536, 0.1692, 0.0577], ["S", 0.3204, 0.8357, 0.9997], ["S", 0.3207, 0.8367, 0.1153], ["Mo", 0.82, 0.5021, 0.0581], ["S", 0.4873, 0.1695, 0.9998], ["S", 0.4871, 0.1688, 0.1154], ["Mo", 0.9858, 0.8351, 0.0572], ["S", 0.6523, 0.5018, 0.0006], ["S", 0.6531, 0.5029, 0.1158], ["Mo", 0.9863, 0.335, 0.0574], ["S", 0.6544, 0.0034, 0.9999], ["S", 0.654, 0.0031, 0.1155], ["O", 0.3268, 0.6847, 0.4656], ["O", 0.6806, 0.0721, 0.579], ["O", 0.0065, 0.4786, 0.4597], ["Ti", 0.324, 0.0641, 0.2508], ["O", 0.941, 0.7387, 0.2991], ["O", 0.2971, 0.5528, 0.3747], ["Ti", 0.9639, 0.6703, 0.3634], ["Ta", 0.9884, 0.9225, 0.3013], ["Ta", 0.9234, 0.6637, 0.8434], ["O", 0.2257, 0.7306, 0.7174], ["O", 0.5647, 0.1864, 0.4946], ["Ta", 0.5196, 0.7917, 0.4653], ["O", 0.1341, 0.4319, 0.2796], ["O", 0.2435, 0.9534, 0.6749], ["O", 0.0291, 0.7965, 0.5936], ["Ti", 0.0266, 0.5406, 0.6802], ["O", 0.0278, 0.5674, 0.8547], ["Ti", 0.8429, 0.9234, 0.6745], ["Ta", 0.1302, 0.5187, 0.3335], ["Ti", 0.694, 0.2315, 0.5452], ["O", 0.4551, 0.2074, 0.2955], ["O", 0.8381, 0.4166, 0.5464], ["O", 0.1838, 0.1666, 0.3903], ["O", 0.3825, 0.4052, 0.457], ["O", 0.7484, 0.9201, 0.6161], ["O", 0.9564, 0.8408, 0.6912], ["O", 0.6343, 0.4914, 0.7065], ["O", 0.443, 0.6322, 0.7195], ["O", 0.7995, 0.2201, 0.7686], ["O", 0.2341, 0.0046, 0.5661], ["Ti", 0.5546, 0.8715, 0.5998], ["O", 0.0844, 0.2603, 0.7185], ["O", 0.8287, 0.9425, 0.3175], ["O", 0.0908, 0.7462, 0.7921], ["O", 0.8865, 0.6735, 0.5274], ["O", 0.0088, 0.0708, 0.643], ["O", 0.3925, 0.0322, 0.3794], ["Ti", 0.1484, 0.6667, 0.4649], ["Ti", 0.2518, 0.6139, 0.5926], ["O", 0.8997, 0.0864, 0.4264], ["O", 0.5291, 0.9578, 0.7699], ["O", 0.1164, 0.7046, 0.4011], ["Ti", 0.3429, 0.8041, 0.2572], ["O", 0.8048, 0.5721, 0.898], ["O", 0.7995, 0.0393, 0.7081], ["O", 0.5278, 0.9111, 0.6788], ["Ta", 0.4118, 0.7769, 0.7348], ["Ta", 0.2623, 0.3824, 0.4006], ["O", 0.3018, 0.5088, 0.5501], ["O", 0.1186, 0.5975, 0.5447], ["O", 0.3847, 0.3687, 0.3548], ["O", 0.8613, 0.4741, 0.6393], ["Ta", 0.7693, 0.65, 0.4695], ["O", 0.4669, 0.6717, 0.6204], ["O", 0.0088, 0.8982, 0.3748], ["O", 0.3572, 0.8225, 0.5941], ["O", 0.9238, 0.8493, 0.4656], ["O", 0.4757, 0.0184, 0.2428], ["O", 0.5812, 0.7964, 0.3939], ["O", 0.9511, 0.6382, 0.7137], ["O", 0.9307, 0.9734, 0.5477], ["O", 0.1314, 0.3129, 0.4664], ["O", 0.9645, 0.8512, 0.8554], ["O", 0.6552, 0.4646, 0.492], ["O", 0.5946, 0.485, 0.6167], ["O", 0.0412, 0.4683, 0.742], ["Ta", 0.0262, 0.0243, 0.4285], ["O", 0.1135, 0.4054, 0.8189], ["O", 0.1197, 0.6701, 0.63], ["O", 0.6036, 0.2581, 0.5965], ["O", 0.1457, 0.0771, 0.4856], ["O", 0.2914, 0.166, 0.2045], ["O", 0.6399, 0.0657, 0.3566], ["O", 0.4994, 0.2613, 0.4131], ["O", 0.8705, 0.2016, 0.516], ["O", 0.8126, 0.6142, 0.4057], ["Ti", 0.2224, 0.8823, 0.6117], ["O", 0.3868, 0.2861, 0.5365], ["O", 0.1108, 0.2385, 0.5712], ["Ti", 0.4957, 0.3107, 0.4805], ["Ta", 0.5089, 0.5507, 0.6607], ["Ti", 0.6645, 0.3753, 0.6489], ["O", 0.9318, 0.2454, 0.6267], ["Ta", 0.6467, 0.9094, 0.3385], ["Ta", 0.2507, 0.3349, 0.5225], ["Ti", 0.9548, 0.5838, 0.5732], ["O", 0.6305, 0.2236, 0.6924], ["O", 0.965, 0.122, 0.8104], ["Ta", 0.9351, 0.2878, 0.4452], ["Ta", 0.6599, 0.0871, 0.7235], ["O", 0.6959, 0.7297, 0.6806], ["Ti", 0.1379, 0.5952, 0.7971], ["O", 0.9568, 0.3204, 0.8995], ["O", 0.1431, 0.8125, 0.4923], ["O", 0.1206, 0.9878, 0.7661], ["O", 0.3052, 0.6659, 0.2134], ["O", 0.8219, 0.8351, 0.7652], ["Ti", 0.9855, 0.2697, 0.7722], ["Ti", 0.5649, 0.1167, 0.4148], ["O", 0.6307, 0.6969, 0.4716], ["Ta", 0.3596, 0.1773, 0.3549], ["Ta", 0.0528, 0.8999, 0.5303], ["Ta", 0.1114, 0.8446, 0.725], ["Ta", 0.1202, 0.2767, 0.6507], ["Ta", 0.8826, 0.1028, 0.5771], ["O", 0.3257, 0.6948, 0.7998], ["O", 0.1965, 0.0485, 0.3062], ["Ti", 0.7885, 0.6631, 0.7269], ["O", 0.9509, 0.515, 0.3373], ["O", 0.228, 0.8811, 0.2369], ["O", 0.9951, 0.9745, 0.234], ["O", 0.7937, 0.5951, 0.7927], ["O", 0.3262, 0.3786, 0.6552], ["Ti", 0.9644, 0.9584, 0.8024], ["O", 0.058, 0.3439, 0.3828], ["O", 0.154, 0.4763, 0.6435], ["O", 0.2354, 0.7096, 0.3087], ["O", 0.5198, 0.8313, 0.2881], ["O", 0.7618, 0.2514, 0.4233], ["O", 0.5484, 0.9697, 0.4523], ["O", 0.5555, 0.8262, 0.5348], ["H", 0.0574, 0.0263, 0.2071], ["H", 0.5609, 0.076, 0.261], ["H", 0.2449, 0.5714, 0.2268], ["H", 0.3224, 0.2613, 0.2145], ["H", 0.0841, 0.3724, 0.8534], ["H", 0.7991, 0.5204, 0.9275], ["H", 0.9529, 0.4025, 0.8876], ["H", 0.8741, 0.239, 0.8871]]}, "structure_after_r2scan": {"lattice_angstrom": [[11.0, 0.0, 0.0], [-5.5, 9.526, 0.0], [0.0, 0.0, 26.843]], "sites_fractional": [["Mo", 0.1487, 0.6709, 0.0607], ["S", 0.8147, 0.3374, 0.0023], ["S", 0.8155, 0.3374, 0.1186], ["Mo", 0.3149, 0.0041, 0.0601], ["S", 0.9826, 0.6706, 0.0023], ["S", 0.982, 0.6709, 0.1189], ["Mo", 0.1482, 0.1704, 0.0602], ["S", 0.8149, 0.8376, 0.0021], ["S", 0.8149, 0.8369, 0.1187], ["Mo", 0.3152, 0.505, 0.0599], ["S", 0.9812, 0.1697, 0.0024], ["S", 0.9822, 0.1708, 0.1187], ["Mo", 0.4817, 0.8377, 0.0605], ["S", 0.1483, 0.5047, 0.0021], ["S", 0.1479, 0.5031, 0.1182], ["Mo", 0.4812, 0.3369, 0.0601], ["S", 0.1478, 0.0035, 0.0019], ["S", 0.1471, 0.0025, 0.118], ["Mo", 0.6483, 0.6714, 0.0603], ["S", 0.3146, 0.3373, 0.0019], ["S", 0.3151, 0.339, 0.1176], ["Mo", 0.8151, 0.0038, 0.0607], ["S", 0.482, 0.6718, 0.002], ["S", 0.4816, 0.6708, 0.1185], ["Mo", 0.6482, 0.1708, 0.0605], ["S", 0.315, 0.8372, 0.0022], ["S", 0.3151, 0.8384, 0.1184], ["Mo", 0.8157, 0.5042, 0.0606], ["S", 0.4818, 0.1705, 0.002], ["S", 0.4815, 0.171, 0.1184], ["Mo", 0.9811, 0.8367, 0.0602], ["S", 0.6485, 0.5043, 0.0027], ["S", 0.648, 0.504, 0.1184], ["Mo", 0.9817, 0.3371, 0.0601], ["S", 0.6487, 0.0044, 0.0024], ["S", 0.6483, 0.0042, 0.1188], ["O", 0.339, 0.6959, 0.4607], ["O", 0.6798, 0.0579, 0.5725], ["O", 0.0371, 0.4847, 0.4577], ["Ti", 0.3156, 0.0657, 0.2516], ["O", 0.9524, 0.7536, 0.304], ["O", 0.2989, 0.5506, 0.3696], ["Ti", 0.9704, 0.6547, 0.3588], ["Ta", 0.9826, 0.9336, 0.3042], ["Ta", 0.9163, 0.6568, 0.8426], ["O", 0.2173, 0.7104, 0.7157], ["O", 0.576, 0.2026, 0.4917], ["Ta", 0.5343, 0.8027, 0.4637], ["O", 0.1357, 0.422, 0.2745], ["O", 0.2479, 0.9411, 0.6766], ["O", 0.0382, 0.7993, 0.5921], ["Ti", 0.0237, 0.5296, 0.6772], ["O", 0.02, 0.5609, 0.8525], ["Ti", 0.8387, 0.9124, 0.6766], ["Ta", 0.1283, 0.5012, 0.3299], ["Ti", 0.7067, 0.2307, 0.5408], ["O", 0.4589, 0.1879, 0.2968], ["O", 0.8425, 0.4195, 0.5426], ["O", 0.2103, 0.1726, 0.3986], ["O", 0.3892, 0.4167, 0.4565], ["O", 0.7465, 0.913, 0.6163], ["O", 0.9549, 0.8301, 0.6876], ["O", 0.6319, 0.4816, 0.7054], ["O", 0.4457, 0.6223, 0.7195], ["O", 0.7877, 0.209, 0.7682], ["O", 0.2514, 0.0116, 0.571], ["Ti", 0.5568, 0.864, 0.5978], ["O", 0.0777, 0.2487, 0.7178], ["O", 0.8011, 0.9253, 0.3103], ["O", 0.0858, 0.7389, 0.7899], ["O", 0.9162, 0.6833, 0.5201], ["O", 0.0002, 0.0594, 0.6421], ["O", 0.3955, 0.0349, 0.3887], ["Ti", 0.164, 0.6793, 0.4655], ["Ti", 0.2558, 0.6032, 0.5906], ["O", 0.8887, 0.0882, 0.4305], ["O", 0.5194, 0.9427, 0.7685], ["O", 0.1111, 0.7139, 0.4036], ["Ti", 0.3186, 0.7996, 0.2575], ["O", 0.7964, 0.5756, 0.8961], ["O", 0.7938, 0.0343, 0.7068], ["O", 0.5221, 0.8974, 0.6777], ["Ta", 0.4057, 0.7622, 0.7335], ["Ta", 0.2722, 0.3851, 0.3988], ["O", 0.2858, 0.4915, 0.5469], ["O", 0.1268, 0.6077, 0.5411], ["O", 0.3847, 0.3646, 0.3512], ["O", 0.8598, 0.4661, 0.637], ["Ta", 0.7991, 0.6757, 0.4638], ["O", 0.4571, 0.6552, 0.6192], ["O", 0.9938, 0.953, 0.3745], ["O", 0.36, 0.8155, 0.5932], ["O", 0.9678, 0.8711, 0.4623], ["O", 0.4525, 0.0063, 0.2322], ["O", 0.5688, 0.7937, 0.3911], ["O", 0.9479, 0.6285, 0.711], ["O", 0.9334, 0.9688, 0.5448], ["O", 0.1288, 0.2867, 0.4628], ["O", 0.9612, 0.8467, 0.8515], ["O", 0.6718, 0.4931, 0.4873], ["O", 0.5886, 0.4698, 0.6158], ["O", 0.0307, 0.4551, 0.7393], ["Ta", 0.0382, 0.0571, 0.4348], ["O", 0.0996, 0.3944, 0.8169], ["O", 0.1189, 0.6606, 0.6272], ["O", 0.616, 0.2514, 0.5933], ["O", 0.167, 0.0992, 0.4947], ["O", 0.2834, 0.1764, 0.2091], ["O", 0.6448, 0.0733, 0.3604], ["O", 0.5198, 0.2792, 0.4101], ["O", 0.8787, 0.2087, 0.5164], ["O", 0.8224, 0.6286, 0.3995], ["Ti", 0.2303, 0.8766, 0.6126], ["O", 0.4083, 0.3009, 0.5345], ["O", 0.116, 0.229, 0.5731], ["Ti", 0.5162, 0.3349, 0.4768], ["Ta", 0.5054, 0.5397, 0.66], ["Ti", 0.6626, 0.3636, 0.6463], ["O", 0.9289, 0.2365, 0.6255], ["Ta", 0.6336, 0.9107, 0.3367], ["Ta", 0.2497, 0.3136, 0.5213], ["Ti", 0.9637, 0.5863, 0.5699], ["O", 0.6221, 0.2106, 0.6902], ["O", 0.9579, 0.1133, 0.8093], ["Ta", 0.9406, 0.2912, 0.4461], ["Ta", 0.6507, 0.0751, 0.7228], ["O", 0.694, 0.7178, 0.6764], ["Ti", 0.1292, 0.5843, 0.7941], ["O", 0.9924, 0.3393, 0.9051], ["O", 0.1801, 0.8375, 0.4938], ["O", 0.1134, 0.9801, 0.7624], ["O", 0.2868, 0.665, 0.2135], ["O", 0.8204, 0.8359, 0.7576], ["Ti", 0.974, 0.2581, 0.7707], ["Ti", 0.576, 0.1275, 0.4177], ["O", 0.6754, 0.7416, 0.4666], ["Ta", 0.3663, 0.1742, 0.3562], ["Ta", 0.0781, 0.9104, 0.5303], ["Ta", 0.1063, 0.8334, 0.7239], ["Ta", 0.1166, 0.2667, 0.6503], ["Ta", 0.8821, 0.0906, 0.5774], ["O", 0.3164, 0.6792, 0.7982], ["O", 0.199, 0.0545, 0.3111], ["Ti", 0.7855, 0.6514, 0.7243], ["O", 0.9453, 0.4898, 0.3398], ["O", 0.2066, 0.8799, 0.2424], ["O", 0.0091, 0.0065, 0.239], ["O", 0.7907, 0.5926, 0.7905], ["O", 0.3226, 0.3692, 0.6561], ["Ti", 0.9598, 0.9525, 0.7991], ["O", 0.0651, 0.3333, 0.3808], ["O", 0.1515, 0.4657, 0.6409], ["O", 0.2043, 0.6938, 0.3089], ["O", 0.494, 0.8392, 0.2903], ["O", 0.7736, 0.2704, 0.4249], ["O", 0.5759, 0.9851, 0.458], ["O", 0.5479, 0.8022, 0.5352], ["H", 0.0831, 0.0827, 0.2201], ["H", 0.5473, 0.0616, 0.2442], ["H", 0.2343, 0.5675, 0.2253], ["H", 0.3324, 0.2774, 0.2126], ["H", 0.0744, 0.3658, 0.8526], ["H", 0.7393, 0.546, 0.9258], ["H", 0.9772, 0.4172, 0.8963], ["H", 0.9013, 0.2556, 0.9038]]}, "definitions": "The barrier for holes is the channel's valence edge less the insulator's, and that for electrons is the insulator's conduction edge less the channel's. By our own rule, the glass's valence edge passes over one filled level for every 20 anions, which in oxides usually puts it 0.2 to 0.7 eV under the highest, and with nitrogen can put it further. Its conduction edge passes over up to as many empty levels that are spread over fewer than ten atoms.", "run_times": ["r²SCAN and HSE06 on the channel in our DFT code, 2 runs (3 to 12 atoms): 8 to 30 s each on 16 vCPUs (AMD EPYC, Intel Xeon).", "melt, quench and vibrations of the glass with PET-MAD, 6 runs (104 atoms): 1,567 to 2,513 s each on 4 vCPUs (AMD EPYC).", "r²SCAN relaxation of the glass in our DFT code, 6 runs (104 atoms): 155 to 322 s each on 16 vCPUs (AMD EPYC, Intel Xeon).", "levels of the glass in our DFT code, once with HSE06 and twice with dielectric-dependent PBE0, 6 runs (104 atoms): 269 to 443 s each on 16 vCPUs (AMD EPYC, Intel Xeon).", "melt and quench of the film with PET-MAD, 16 runs (129 atoms): 1,943 to 2,705 s each on 4 vCPUs (AMD EPYC).", "relaxation of the sheet on the film with PET-MAD and D3, 16 runs (165 atoms): 451 to 727 s each on 4 vCPUs (AMD EPYC).", "r²SCAN+rVV10 relaxation of the stack in our DFT code, 16 runs (165 atoms): 68 to 344 s each on 16 vCPUs (AMD EPYC, Intel Xeon)."]}